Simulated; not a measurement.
{"formula": "AgTaMoO6", "space_group": "P-31c", "property": "relaxed structure and formation energy", "method": {"name": "r²SCAN", "program": "dft", "known_error": "On oxides and halides in our tests, it missed measured formation enthalpies by 0.07 eV per atom and volumes by 1% on average. Its competing phases and elements may have used any of our builds. Put on one zero, their energies agreed within 0.13 meV per atom in nine of ten, but about one magnetic run in fifty ended in another state."}, "notes": ["A learned potential took the relaxation's first steps, and DFT finished it. No distortion of lower symmetry was looked for, except any that an order of spins or orbitals brings, so the crystal may be unstable against one.", "The values with spin–orbit coupling rest on a further run, with no atom moved. All the others leave it out.", "The hull is built from a list of measured and predicted phases of these elements, in the same method. Most of those were relaxed by a learned potential and then loosely by DFT, which in a few left the potential's cell as it was.", "In our tests the cohesive energies of 22 transition metals missed by 0.4 eV per atom on average, and a compound carries its elements' errors in proportion.", "The formation energy is relative to fcc Ag, bcc Ta, bcc Mo and O₂ molecules.", "Our list of phases has no other structure of this formula, so none was compared.", "r²SCAN puts Cu's and Ag's filled d levels too high, so such a compound's gap is typically 0.8 to 1.5 eV too narrow, and can close."], "values": {"formation_energy_eV_per_atom": -2.089, "energy_above_hull_meV_per_atom": 95, "cohesive_energy_eV_per_atom": 5.81, "band_gap_eV": 1.17, "gap_is_direct": false, "least_direct_gap_eV": 1.35, "density_g_per_cm3": 6.83, "volume_Å3_per_atom": 12.98, "magnetic_order": "none", "formation_energy_with_spin_orbit_eV_per_atom": -2.086, "band_gap_with_spin_orbit_eV": 1.15, "least_direct_gap_with_spin_orbit_eV": 1.32, "dimensions_of_bonding": 3, "is_polar": false, "nearest_neighbours_Å": {"Mo–O": 1.92, "Ta–O": 1.99, "Ag–O": 2.43}, "neighbours": {"Ag": "6 O at 2.43 Å [AgO₆ octahedron]", "Ta": "6 O at 1.99 Å [TaO₆ octahedron, angles 78 to 97°]", "Mo": "6 O at 1.92 Å [MoO₆ octahedron, angles 81 to 97°]", "O": "1 Mo at 1.92 Å, 1 Ta at 1.99 Å (Mo–O–Ta 101°) and 1 Ag at 2.43 Å"}, "shortest_distances_of_other_pairs_Å": {"Ta–Mo": 3.01, "Ag–Ta": 3.9, "Ag–Mo": 3.9}, "lowest_mixture_of_other_formulas": [{"formula": "Ag2Mo2O7", "space_group": "P2_1/c", "share_of_atoms": 0.509, "formation_energy_eV_per_atom": -1.599, "structure_is_from": "the Materials Project"}, {"formula": "Ta12MoO33", "space_group": "C2", "share_of_atoms": 0.426, "formation_energy_eV_per_atom": -3.016, "structure_is_from": "the Materials Project"}, {"formula": "Ag2MoO4", "space_group": "Fd-3m", "share_of_atoms": 0.065, "formation_energy_eV_per_atom": -1.314, "structure_is_from": "the Materials Project"}], "energy_above_that_mixture_meV_per_atom": 95}, "structure": {"cell": {"a": 5.22, "c": 9.904}, "sites": [["Ag", "2b", 0, 0, 0], ["Ta", "2c", "1/3", "2/3", 0.25], ["Mo", "2d", "2/3", "1/3", 0.25], ["O", "12i", 0.0088, 0.3844, 0.6415]], "relaxed_in": "r²SCAN", "before_relaxation": {"source": "a calculated one from the Alexandria database", "space_group": "P-31c", "cell": {"a": 5.286, "c": 10.239}, "sites": [["Ag", "2b", 0, 0, 0], ["Ta", "2c", "1/3", "2/3", 0.25], ["Mo", "2d", "2/3", "1/3", 0.25], ["O", "12i", 0.007, 0.3826, 0.6437]]}}, "notes_on_the_results": {"notes": ["Through its 6 O, Ag shares corners with 6 Ta and 6 Mo. Through its 6 O, Ta shares edges with 3 Mo, and corners with 6 Ag. Through its 6 O, Mo shares edges with 3 Ta, and corners with 6 Ag.", "No lower state came from starting with parallel or opposed spins.", "The band gap is indirect, from M to a point near k = (0.33, 0.33, 0.48). The least direct gap lies at a point near k = (0.37, 0.25, 0.27). Here k is in the reciprocal axes of the conventional cell."]}, "run_times": {"relaxation_and_ground_state": ["The learned potential PET-MAD, first guess at the structure, which DFT may not use (18 atoms): 13 s on 4 vCPUs (AMD EPYC).", "r²SCAN single point, 5 runs (18 atoms): from 6 s (32 k-points, light settings) to 13 s (196 k-points) on 4 vCPUs (AMD EPYC), summing to 45 s.", "r²SCAN relaxation (18 atoms, 48 k-points, 6 steps): 14 s on 4 vCPUs (AMD EPYC).", "r²SCAN single point with band energies (18 atoms, 48 k-points, bands at 53 k-points): 7 s on 16 vCPUs (AMD EPYC).", "r²SCAN single point with band energies, 2 runs (18 atoms, 48 k-points): 9 s (bands at 21 k-points) and 12 s (bands at 31 k-points) on 4 vCPUs (AMD EPYC).", "r²SCAN+SOC single point with band energies (18 atoms, 32 k-points, bands at 12 k-points): 8 s on 16 vCPUs (AMD EPYC).", "Together these used 10 vCPU-minutes."]}}